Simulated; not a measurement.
{"formula": "ZrMo2O8", "space_group": "P-3m1", "property": "orbital make-up of the electronic states", "method": {"name": "r²SCAN+rVV10, with Löwdin's projections of the states", "program": "our DFT code", "known_error": "In our tests on 61 crystals, our DFT code and VASP agreed within 0.05 eV on a centre and 1 point on a share nine times in ten, but another choice of orbitals often changes a share by 10 to 60% of itself, and typically moves a centre by 0.1 eV, or by 0.3 for an early metal's d and 0.7 for a metal's p."}, "notes": ["Our DFT code projects the states on free atoms' orbitals, made orthogonal by Löwdin's method, and our own script averages over energy, so counts and shares are approximate.", "A shell's centre is the mean energy of the middle 80% of its filled states, over all its element's atoms, and its marks are the means around their 10% and 90% points. Its count includes its share of the bonds, so a formally empty shell has one too.", "What a shell has below the lowest energy that is counted, as in the 2s bands of N, O and F, is left out, so its count can be short.", "Energies are from the valence-band top, and states are counted down to −12 eV. A shell may have gaps between its marks, so its centre is a mean and needn't be a level. Weight in a distant band can pull a mark far out, and the centre too.", "The shares of the highest filled and the lowest empty state are means over any states that are degenerate with them. Those within 0.3 eV can differ, since a flatter band nearby can outweigh that state.", "The rest of the states lies in shells that aren't named, such as most elements' outer s, or in no orbital, as between the atoms. Most metals' empty p shells aren't projected on, so their neighbours' counts and shares take in part of that weight.", "The remaining notes are on the crystal's structure and ground state.", "In a wide-gap oxide of Ti, V, Nb, Ta, Mo or W, the gap in r²SCAN+rVV10 is typically 0 to 15% below the measured edge of absorption, by our tests."], "caution": "The crystal's structure or ground state is in some doubt; see the notes after the results.", "values": {"filled_shells": {"Zr 4d": {"electrons_per_atom": 1.6, "centre_eV": -3.04, "lower_mark_eV": -4.6, "upper_mark_eV": -1.2}, "Mo 4d": {"electrons_per_atom": 3.4, "centre_eV": -3.52, "lower_mark_eV": -4.5, "upper_mark_eV": -2.4}, "O 2p": {"electrons_per_atom": 4.7, "centre_eV": -1.83, "lower_mark_eV": -4.1, "upper_mark_eV": -0.3}}, "shares_within_0.3_eV_of_the_valence_band_top_percent": {"O 2p": 98, "Mo 4d": 1, "the rest": 1}, "shares_within_0.3_eV_of_the_conduction_band_bottom_percent": {"Mo 4d": 47, "Zr 4d": 31, "O 2p": 18, "the rest": 4}, "shares_of_the_highest_filled_state_percent": {"O 2p": 99, "the rest": 1}, "shares_of_the_lowest_empty_state_percent": {"Mo 4d": 50, "Zr 4d": 33, "O 2p": 14, "the rest": 3}}, "structure": {"cell": {"a": 5.923, "c": 5.526}, "sites": [["Zr", "1a", 0, 0, 0], ["Mo", "2d", "1/3", "2/3", 0.3111], ["O", "2d", "1/3", "2/3", 0.6189], ["O", "6i", 0.1677, 0.8323, 0.2109]], "relaxed_in": "r²SCAN+rVV10", "starting_structure": "a calculated one from the Materials Project"}, "ground_state": {"method": "r²SCAN+rVV10", "program": "our DFT code", "energy_above_hull_meV_per_atom": 33, "magnetic_order": "none"}, "notes_on_the_results": {"notes": ["The remaining notes are on the crystal's structure and ground state.", "The crystal lies 33 meV per atom above another structure of this formula, a measured one (COD 1540280) in space group C2/c."]}, "run_times": {"this_property": ["Our DFT code, r²SCAN+rVV10 single point with density of states (11 atoms, 5×5×5 k-mesh, 1,210-point k-mesh for the density of states): 7 s on 16 vCPUs (AMD EPYC)."]}}